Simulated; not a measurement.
{"material": "amorphous Ge₄₁Sb₂₇S₃₂", "family": "selector and phase-change alloys", "design": {"base": "Ge", "second": "S", "second_percent": 32, "third": "Sb", "third_percent": 27, "fourth": null, "fourth_percent": 0}, "nominal_atomic_percent": {"Ge": 41.0, "S": 32.0, "Sb": 27.0}, "method": "One cell of this glass, which learned potentials quenched from the melt and DFT then relaxed. One cell's values scatter about the glass's. The melts were cooled under a load, which was chosen to bring six trial glasses near their measured densities. So fast a quench leaves more disorder than a real glass has, and the composition may really crystallise or unmix. The cells were relaxed in r²SCAN+rVV10 at one k-point, without spin, first by VASP and then more tightly by our DFT code, which moved this cell's atoms by up to 0.15 Å. The density, the neighbours, the spectrum and HSE06's levels are our DFT code's, of the cells as it left them. The moduli, the formation energy and any dielectric constant are VASP's, of the cells as VASP had left them. A cell counts as relaxed if no force is over 0.15 eV/Å. A learned potential proposes how the ions follow a strain or a field, and directions in which it slides are pinned. That can leave one cell's modulus a fifth too high. The moduli are Voigt's averages, an upper bound. Neighbours are counted within 0.4 Å of the sum of their covalent radii but not across four-membered rings, and their means are over the atoms. The mean bond length averages each kind of bond's median. The formation energy is from the elements' crystals and molecules, whose runs had their own cutoff and k-meshes, with no correction. The electrons' responses are plain r²SCAN's. The spectrum is our DFT code's, of independent electrons on a 2×2×2 mesh, with the empty bands raised by HSE06's shift. Tauc's line is fitted where α is 100,000 to 400,000 per cm. The index is at 1550 nm, from that spectrum alone. The index leaves out the defects' absorption, below the Tauc gap or under 0.25 eV in r²SCAN. A nearly gapless cell's index can be a fifth from the others'. In plain r²SCAN this cell's gap is 0.27 eV at Γ, but 0.02 eV on the spectrum's mesh, so a gap at Γ overstates its band gap.", "check_against_measurements": {"summary": "Against measurements on chalcogenide films and glasses, this method's mean error, and its root-mean-square error in a change, were: density 3% low and 4% (32 cases, and 1 with no value); Young's modulus 14% low and 20% (32 cases); index 7% high and 11% (18 cases); dielectric constant κ 4% high and 24% (8 cases, and 2 with no value); Tauc gap 22% low and 29% (27 cases). Over amorphous materials of all sorts, they were 1% high and 2% for 50 bond lengths, and 1% high and 13% for 53 coordination numbers. Between like materials the Tauc gap did no better than predicting no change. There were too few cases to judge dielectric constant κ. No formation energy or thermal conductivity was compared. The check didn't have our DFT code's relaxation, spectra and levels, so the errors with those are untested.", "properties": {"density": {"bar": "met", "least_change_taken_as_resolved": "10%"}, "Young's modulus": {"bar": "missed, with an error in a change of 20%, against a bar of 13% and 44% for predicting no change", "least_change_taken_as_resolved": "22%"}, "refractive index": {"bar": "missed, with an error in a change of 11%, against a bar of 3.5% and 22% for predicting no change", "least_change_taken_as_resolved": "13%"}, "mean bond length": {"bar": "missed, with an error in a change of 2.7% among films, against a bar of 2% and 22% for predicting no change", "least_change_taken_as_resolved": "4%"}, "mean coordination number": {"bar": "missed, with an error in a change of 13% (15% among films), against a bar of 10% and 69% for predicting no change", "least_change_taken_as_resolved": "17%"}}, "failed": {"Tauc gap, between like materials": "an error in a change of 29%, against a bar of 9% and 24% for predicting no change"}}, "atoms_in_the_cell": {"Ge": 40, "S": 31, "Sb": 26}, "density_g_per_cm3": 4.666, "youngs_modulus_gpa": null, "mean_coordination": 3.237, "mean_bond_length_angstrom": 2.53, "formation_energy_ev_per_atom": -0.031, "refractive_index": 4.671, "bulk_modulus_gpa": null, "shear_modulus_gpa": null, "hse06_gap_between_levels_at_gamma_ev": 0.43, "failures": ["It gave no response to a field. As VASP had left it, its gap in r²SCAN is under 0.25 eV, which is too narrow for a finite field."], "structure_from_the_learned_potential": {"cubic_cell_side_angstrom": 13.628, "positions_angstrom": {"Ge": [[13.298, 8.731, 7.307], [13.414, 6.09, 2.207], [13.218, 2.097, 8.678], [12.775, 10.05, 5.047], [2.333, 2.117, 12.282], [12.751, 4.338, 12.055], [13.282, 4.083, 0.835], [11.114, 3.221, 1.589], [9.247, 7.172, 0.91], [7.094, 8.872, 9.821], [11.103, 6.074, 6.229], [10.74, 11.677, 8.066], [8.361, 0.597, 6.115], [9.263, 12.149, 4.08], [0.722, 3.024, 6.645], [1.699, 2.78, 1.042], [13.475, 11.511, 10.688], [11.725, 10.418, 12.274], [6.879, 12.434, 9.098], [6.717, 2.409, 5.395], [4.766, 4.651, 12.462], [8.88, 13.446, 0.574], [10.567, 1.806, 8.736], [8.364, 9.448, 0.519], [13.006, 5.602, 4.624], [2.043, 5.039, 7.109], [6.103, 2.749, 9.308], [5.454, 8.475, 5.645], [8.285, 5.477, 12.995], [9.905, 10.743, 2.053], [3.54, 6.134, 1.584], [9.533, 3.353, 13.344], [13.073, 6.661, 8.971], [4.494, 5.669, 6.861], [11.696, 7.565, 1.358], [8.578, 5.072, 3.912], [4.868, 0.86, 4.737], [12.718, 8.28, 12.895], [7.566, 5.518, 10.625], [0.866, 3.411, 10.477]], "S": [[11.092, 2.759, 11.795], [11.935, 4.896, 7.991], [7.933, 6.902, 2.783], [11.842, 11.318, 0.783], [0.874, 0.177, 8.875], [4.93, 6.417, 4.799], [10.966, 8.117, 7.082], [10.646, 4.658, 3.232], [7.956, 1.821, 13.532], [1.406, 9.746, 10.613], [12.269, 10.251, 8.983], [1.603, 7.369, 2.166], [8.995, 0.586, 3.025], [10.674, 13.208, 9.665], [6.307, 5.09, 0.392], [5.303, 5.528, 10.468], [5.975, 3.859, 7.093], [7.481, 0.854, 8.334], [10.398, 1.58, 6.416], [8.897, 5.519, 6.072], [2.882, 5.685, 12.951], [1.548, 5.466, 9.373], [3.166, 3.909, 2.33], [0.793, 11.258, 4.042], [7.321, 10.907, 3.71], [8.27, 7.014, 9.174], [1.068, 6.628, 5.826], [6.965, 3.595, 3.511], [13.268, 3.377, 4.746], [4.578, 2.437, 12.244], [8.178, 3.524, 9.92]], "Sb": [[3.137, 1.204, 8.61], [2.435, 13.037, 11.727], [7.858, 12.513, 11.601], [0.984, 12.363, 6.373], [11.517, 0.868, 2.678], [5.087, 11.884, 12.513], [4.398, 11.527, 1.69], [8.268, 10.511, 7.862], [2.419, 1.185, 5.723], [5.761, 8.893, 1.12], [10.961, 8.783, 3.573], [2.478, 9.804, 7.454], [5.475, 12.135, 5.878], [4.489, 0.874, 2.117], [3.623, 10.195, 4.744], [11.581, 6.586, 11.226], [11.761, 12.448, 5.717], [4.765, 9.053, 12.081], [1.662, 0.618, 2.574], [9.102, 9.956, 11.649], [1.748, 9.024, 12.958], [4.797, 8.047, 8.189], [8.053, 9.082, 5.245], [1.688, 11.793, 0.617], [4.244, 12.154, 8.509], [11.572, 0.068, 13.532]]}}, "structure_relaxed_by_dft": {"cubic_cell_side_angstrom": 13.598, "positions_angstrom": {"Ge": [[13.36, 8.764, 7.136], [13.35, 6.145, 2.203], [13.215, 2.089, 8.585], [12.746, 10.056, 4.905], [2.297, 2.29, 12.299], [12.732, 4.282, 11.981], [13.276, 4.141, 0.824], [11.127, 3.234, 1.589], [9.215, 7.158, 0.844], [6.97, 8.733, 9.826], [11.103, 6.032, 6.218], [10.735, 11.648, 7.963], [8.409, 0.604, 6.027], [9.261, 12.138, 4.013], [0.802, 3.008, 6.586], [1.789, 2.962, 1.075], [13.349, 11.622, 10.723], [11.692, 10.295, 12.285], [6.908, 12.383, 9.114], [6.755, 2.399, 5.438], [4.763, 4.634, 12.475], [8.851, 13.393, 0.534], [10.589, 1.789, 8.691], [8.272, 9.417, 0.44], [12.993, 5.609, 4.604], [2.054, 5.065, 7.113], [6.108, 2.579, 9.283], [5.428, 8.436, 5.768], [8.258, 5.425, 12.953], [9.77, 10.634, 2.071], [3.509, 6.264, 1.593], [9.534, 3.312, 13.334], [13.046, 6.721, 8.921], [4.512, 5.661, 6.957], [11.636, 7.566, 1.322], [8.541, 5.039, 3.884], [5.034, 0.664, 4.785], [12.733, 8.151, 12.823], [7.554, 5.414, 10.594], [0.895, 3.404, 10.393]], "S": [[11.12, 2.608, 11.838], [11.967, 4.862, 7.959], [7.937, 6.853, 2.737], [11.71, 11.188, 0.874], [0.801, 0.12, 8.724], [5.032, 6.361, 4.897], [11.019, 8.084, 7.065], [10.59, 4.309, 3.483], [7.933, 1.824, 13.583], [1.386, 9.906, 10.628], [12.415, 10.379, 8.789], [1.539, 7.467, 2.148], [9.12, 0.601, 2.973], [10.626, 13.162, 9.587], [6.3, 5.06, 0.426], [5.298, 5.484, 10.48], [5.881, 3.788, 7.147], [7.445, 0.796, 8.18], [10.46, 1.51, 6.357], [8.874, 5.553, 6.04], [2.863, 5.664, 12.931], [1.554, 5.489, 9.4], [3.213, 4.082, 2.397], [0.75, 11.288, 3.83], [7.224, 10.963, 3.875], [8.28, 6.943, 9.192], [1.114, 6.649, 5.783], [6.883, 3.592, 3.535], [13.419, 3.393, 4.639], [4.547, 2.42, 12.22], [8.163, 3.399, 9.961]], "Sb": [[3.087, 1.075, 8.619], [2.191, 13.243, 11.797], [7.757, 12.481, 11.67], [0.947, 12.343, 6.151], [11.618, 0.83, 2.508], [4.859, 11.84, 12.297], [4.238, 11.496, 1.512], [8.296, 10.397, 7.938], [2.536, 1.121, 5.681], [5.717, 8.943, 1.119], [10.889, 8.706, 3.561], [2.42, 9.927, 7.447], [5.438, 11.955, 6.059], [4.823, 0.695, 2.142], [3.622, 10.117, 4.745], [11.539, 6.511, 11.162], [11.634, 12.431, 5.561], [4.581, 8.943, 12.082], [1.981, 0.815, 2.534], [9.044, 9.935, 11.569], [1.632, 9.303, 13.005], [4.685, 8.005, 8.304], [8.023, 9.102, 5.333], [1.296, 12.256, 0.659], [4.254, 12.032, 8.815], [11.561, 13.532, 13.384]]}}, "structure_as_vasp_had_left_it": {"cubic_cell_side_angstrom": 13.602, "positions_angstrom": {"Ge": [[13.354, 8.776, 7.167], [13.357, 6.158, 2.197], [13.211, 2.1, 8.587], [12.742, 10.069, 4.944], [2.268, 2.247, 12.301], [12.736, 4.29, 11.977], [13.281, 4.148, 0.816], [11.13, 3.236, 1.582], [9.204, 7.163, 0.854], [6.987, 8.742, 9.834], [11.092, 6.053, 6.21], [10.747, 11.675, 7.977], [8.418, 0.602, 6.02], [9.261, 12.161, 4.055], [0.789, 3.028, 6.586], [1.778, 2.939, 1.078], [13.372, 11.64, 10.73], [11.708, 10.326, 12.294], [6.903, 12.393, 9.117], [6.758, 2.387, 5.431], [4.745, 4.596, 12.472], [8.879, 13.392, 0.55], [10.581, 1.81, 8.699], [8.274, 9.43, 0.451], [12.995, 5.636, 4.604], [2.053, 5.08, 7.111], [6.089, 2.568, 9.255], [5.443, 8.44, 5.751], [8.249, 5.422, 12.961], [9.768, 10.653, 2.095], [3.514, 6.24, 1.588], [9.533, 3.306, 13.333], [13.034, 6.726, 8.911], [4.518, 5.665, 6.956], [11.639, 7.583, 1.318], [8.53, 5.039, 3.881], [5.026, 0.668, 4.775], [12.735, 8.17, 12.818], [7.53, 5.409, 10.604], [0.895, 3.408, 10.389]], "S": [[11.126, 2.608, 11.834], [11.967, 4.869, 7.948], [7.914, 6.864, 2.744], [11.726, 11.201, 0.893], [0.822, 0.146, 8.752], [5.051, 6.358, 4.886], [10.984, 8.092, 7.09], [10.601, 4.403, 3.423], [7.936, 1.805, 13.582], [1.396, 9.911, 10.612], [12.411, 10.377, 8.818], [1.557, 7.471, 2.144], [9.141, 0.618, 2.984], [10.65, 13.188, 9.612], [6.289, 5.013, 0.423], [5.27, 5.47, 10.479], [5.926, 3.809, 7.132], [7.477, 0.8, 8.185], [10.463, 1.523, 6.353], [8.868, 5.537, 6.041], [2.841, 5.624, 12.941], [1.546, 5.513, 9.398], [3.206, 4.059, 2.408], [0.765, 11.28, 3.881], [7.211, 10.989, 3.863], [8.263, 6.931, 9.188], [1.122, 6.665, 5.774], [6.896, 3.567, 3.517], [13.389, 3.41, 4.643], [4.526, 2.381, 12.205], [8.134, 3.38, 9.991]], "Sb": [[3.094, 1.149, 8.609], [2.18, 13.185, 11.808], [7.777, 12.489, 11.674], [0.976, 12.359, 6.203], [11.642, 0.844, 2.537], [4.886, 11.821, 12.279], [4.266, 11.483, 1.512], [8.306, 10.411, 7.935], [2.517, 1.15, 5.646], [5.715, 8.891, 1.104], [10.898, 8.706, 3.578], [2.438, 9.888, 7.471], [5.443, 11.968, 6.068], [4.774, 0.711, 2.132], [3.624, 10.129, 4.741], [11.533, 6.525, 11.159], [11.68, 12.478, 5.589], [4.628, 8.918, 12.051], [1.927, 0.782, 2.547], [9.055, 9.934, 11.575], [1.665, 9.247, 12.978], [4.698, 8.024, 8.296], [8.044, 9.131, 5.314], [1.353, 12.126, 0.683], [4.239, 12.083, 8.812], [11.586, 13.544, 13.404]]}}, "notes_on_the_results": {"why_null": "Values of youngs_modulus_gpa, bulk_modulus_gpa and shear_modulus_gpa that aren't known to be sound are left out."}, "run_times": ["melt and quench on a learned NEP in LAMMPS, and an anneal on PET-MAD-S 1.6, 6 runs (97 to 103 atoms): 937 to 1,317 s each on 4 vCPUs (AMD EPYC, Intel Xeon).", "r²SCAN+rVV10 relaxation in our DFT code, 6 runs (97 to 103 atoms): 50 to 268 s each on 8 vCPUs (AMD EPYC).", "r²SCAN optical spectrum and HSE06 levels in our DFT code, 6 runs (97 to 103 atoms): 92 to 467 s each on 16 vCPUs (AMD EPYC, Intel Xeon)."]}